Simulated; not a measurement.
{"material": "amorphous Si₇₈La₂₂ oxynitride with 47% N", "nominal_atomic_percent": {"La": 8.69, "N": 28.43, "O": 32.05, "Si": 30.83}, "how_its_cells_were_made": "The learned potential PET-MAD-S 1.6 cooled 6 melts of about 101 atoms (starting temperature 3800 to 4100 K) at 84 to 90 K/ps, with its pressure corrected to DFT's, to 45% of their starting temperature, and then to 300 K in a few ps. VASP, in r²SCAN+rVV10 without spin, then relaxed each glass's atoms and volume at 0 K. Springs kept the hot anions from pairing. So fast a quench leaves more disorder than a real glass has, and the composition may really crystallise or unmix.", "cell": "Number 4 of 6. One cell's values scatter about the glass's.", "atoms_in_the_cell": {"La": 9, "N": 29, "O": 34, "Si": 32}, "structure": {"method": "A learned potential's quench, last relaxed in r²SCAN+rVV10 by our DFT code.", "cubic_cell_side_angstrom": 11.151, "positions_angstrom": {"La": [[6.12, 1.95, 2.7], [4.3, 7.82, 3.21], [9.41, 7.27, 0.05], [5.51, 8.56, 7.35], [0.79, 5.22, 2.73], [0.67, 4.28, 9.7], [0.05, 9.74, 7.95], [6.73, 4.8, 5.35], [1.89, 0.4, 4.0]], "N": [[3.19, 4.88, 2.5], [7.08, 9.77, 0.1], [4.56, 3.26, 4.4], [8.17, 6.29, 4.08], [4.67, 2.61, 9.12], [0.18, 8.84, 0.11], [4.8, 6.71, 9.19], [9.36, 7.51, 6.19], [9.52, 5.04, 1.66], [5.9, 2.24, 6.57], [5.46, 7.62, 0.5], [2.34, 5.56, 8.28], [1.07, 7.28, 6.43], [1.81, 7.59, 2.04], [1.01, 2.8, 4.45], [2.37, 8.95, 4.36], [6.05, 9.46, 2.79], [4.16, 9.46, 0.96], [8.74, 9.33, 4.06], [7.17, 6.78, 7.67], [6.64, 8.48, 5.21], [2.49, 5.0, 5.37], [10.52, 0.66, 4.39], [7.57, 2.84, 8.78], [3.89, 0.6, 10.86], [2.96, 2.63, 6.69], [6.49, 1.72, 0.05], [9.48, 2.71, 10.91], [2.7, 7.49, 10.51]], "O": [[3.09, 4.92, 10.78], [9.68, 7.14, 8.89], [10.61, 0.7, 8.88], [3.47, 7.44, 6.38], [0.18, 9.8, 3.11], [10.93, 9.62, 5.69], [7.44, 6.44, 1.53], [9.52, 3.14, 5.3], [9.24, 5.02, 7.27], [10.93, 0.42, 0.34], [3.34, 0.53, 8.23], [5.4, 4.95, 0.91], [0.0, 7.42, 3.93], [6.19, 10.71, 7.28], [4.88, 5.88, 4.4], [10.76, 5.4, 5.17], [5.84, 4.58, 7.81], [7.85, 0.63, 1.95], [1.77, 10.44, 9.95], [8.49, 0.6, 10.33], [1.91, 10.81, 1.41], [4.18, 2.85, 0.83], [7.08, 5.74, 10.19], [0.52, 3.64, 0.9], [1.91, 2.53, 9.28], [0.45, 3.77, 6.95], [2.17, 9.71, 7.07], [4.22, 9.43, 9.43], [6.83, 0.19, 4.72], [10.02, 2.69, 2.69], [0.41, 6.25, 0.1], [7.25, 4.07, 3.07], [3.97, 0.63, 2.54], [4.4, 0.68, 5.41]], "Si": [[6.07, 2.96, 8.15], [5.93, 9.2, 1.15], [3.26, 6.13, 9.57], [7.45, 0.17, 0.47], [4.83, 2.0, 10.72], [8.21, 7.81, 4.86], [3.76, 4.72, 4.11], [3.85, 4.45, 1.02], [10.09, 1.12, 10.32], [6.22, 5.9, 8.74], [1.33, 7.58, 0.4], [10.22, 4.28, 6.21], [6.29, 6.17, 0.42], [1.7, 3.49, 5.84], [3.54, 11.01, 1.21], [7.86, 2.3, 10.26], [2.39, 6.15, 6.72], [2.2, 8.54, 5.99], [3.14, 2.16, 8.36], [3.32, 10.8, 9.56], [5.97, 0.55, 6.09], [4.16, 8.33, 10.73], [4.35, 2.32, 5.74], [7.05, 9.76, 4.1], [8.84, 6.66, 7.59], [1.12, 8.47, 3.28], [10.84, 7.03, 5.49], [0.86, 10.37, 0.21], [10.08, 3.47, 1.24], [8.17, 5.39, 2.65], [10.2, 10.19, 4.33], [10.51, 2.28, 4.2]]}}, "density": {"method": "The volume that VASP's r²SCAN+rVV10 gave after the learned potential's quench.", "known_error": "It was 4% from the measured density (root mean square) in 45 oxide glasses and dense films.", "g_per_cm3": 3.71}, "thermal_conductivity": {"method": "Calculated by the harmonic theory of Allen and Feldman, in r²SCAN+rVV10 without spin, by our plane-wave PAW DFT code. That relaxed the cell's atoms again at its volume, to 0.003 eV/Å, and found its force constants by perturbation theory, at 500 eV and Γ. They were interpolated to 4×4×4 wavevectors, with the long-ranged forces of the Born charges. A mode's diffusivity sums its couplings to the others by the heat flux, and we gave that sum's delta function a Gaussian's standard deviation of 1.4 meV, which is four spacings of the lower half of the modes. The modes have Bose–Einstein statistics, and the structure is frozen at every temperature. Anharmonicity, the long free paths of sound waves, any electrons' heat and a film's interfaces are left out.", "known_error": "It usually reads low, and it failed its check on films. For about 55 bulk oxide glasses at room temperature, it gave a median 0.8 of the measured value, and 0.65 to 1.1 for eight in ten. About a quarter of those were measured as diffusivities, which we multiplied by our own heat capacities. For 19 oxide and nitride films the median was 0.8 too, but that range was 0.5 to 1.6, and it predicted the changes between one laboratory's films no better than assuming none. In–Zn and In–Ga–Zn oxides read 0.45 to 0.75, and no oxide of Hf or Zr could be checked. Other temperatures are nearly unchecked, and the cold values can be much lower still, as Si₃N₄'s was at 100 K.", "at_300_k_w_per_m_k": 0.81, "along_x_y_and_z_at_300_k_w_per_m_k": [0.755, 0.88, 0.795], "by_temperature_w_per_m_k": {"100 K": 0.355, "150 K": 0.52, "200 K": 0.645, "250 K": 0.739, "300 K": 0.81, "400 K": 0.907, "500 K": 0.967, "600 K": 1.0}}, "dielectric_response": {"method": "Perturbation theory in r²SCAN+rVV10 by our DFT code, on a shifted 2×2×2 mesh, with the ions' part from the harmonic modes at Γ. One soft mode can dominate that part in a cell.", "known_error": "These weren't themselves checked against measurements. In 356 oxide cells both constants were a median 2% above those of a method in VASP, whose static constant erred by about 25% against measured oxides. That one was 1.6 to 1.8 times too high for five of nine films with much La or Zr, and only 0.4 to 0.6 of the four highest measured constants, those of Nb₂O₅, SrTa₂O₆, LaLuO₃ and a bismuth borate.", "electronic_dielectric_constant": 3.51, "static_dielectric_constant": 11.5, "mean_born_charges_e": {"La": 3.98, "N": -2.37, "O": -2.02, "Si": 3.17}}, "run_times": ["r²SCAN+rVV10 relaxation, perturbation theory with a field and Allen–Feldman sums in our DFT code (104 atoms): 501 s on 16 vCPUs (AMD EPYC)."]}